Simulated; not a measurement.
{"formula": "VN", "space_group": "I4_1md", "property": "orbital make-up of the electronic states", "method": {"name": "r²SCAN, with Löwdin's projections of the states", "program": "our DFT code", "known_error": "In our tests on 61 crystals, our DFT code and VASP agreed within 0.05 eV on a centre and 1 point on a share nine times in ten, but another choice of orbitals often changes a share by 10 to 60% of itself, and typically moves a centre by 0.1 eV, or by 0.3 for an early metal's d and 0.7 for a metal's p."}, "notes": ["Our DFT code projects the states on free atoms' orbitals, made orthogonal by Löwdin's method, and our own script averages over energy, so counts and shares are approximate.", "A shell's centre is the mean energy of the middle 80% of its filled states, over all its element's atoms, and its marks are the means around their 10% and 90% points. Its count includes its share of the bonds, so a formally empty shell has one too.", "What a shell has below the lowest energy that is counted, as in the 2s bands of N, O and F, is left out, so its count can be short.", "Energies are from the valence-band top, and states are counted down to −12 eV. A shell may have gaps between its marks, so its centre is a mean and needn't be a level. Weight in a distant band can pull a mark far out, and the centre too.", "The shares of the highest filled and the lowest empty state are means over any states that are degenerate with them. Those within 0.3 eV can differ, since a flatter band nearby can outweigh that state.", "The rest of the states lies in shells that aren't named, such as most elements' outer s, or in no orbital, as between the atoms. Most metals' empty p shells aren't projected on, so their neighbours' counts and shares take in part of that weight."], "caution": "The crystal's structure or ground state is in some doubt; see the notes after the results.", "structure": {"cell": {"a": 2.672, "c": 9.495}, "sites": [["V", "4a", 0, 0, 0], ["N", "4a", 0, 0, 0.4177]], "relaxed_in": "r²SCAN", "starting_structure": "a guess, made by putting other elements into a known structure and scaling its cell"}, "values": {"filled_shells": {"V 3d": {"electrons_per_atom": 3.5, "centre_eV": -3.15, "lower_mark_eV": -6.9, "upper_mark_eV": -0.9}, "N 2p": {"electrons_per_atom": 4.1, "centre_eV": -5.29, "lower_mark_eV": -7.5, "upper_mark_eV": -3.3}}, "shares_within_0.3_eV_of_the_valence_band_top_percent": {"V 3d": 84, "N 2p": 15, "the rest": 1}, "shares_within_0.3_eV_of_the_conduction_band_bottom_percent": {"V 3d": 95, "N 2p": 3, "the rest": 1}, "shares_of_the_highest_filled_state_percent": {"V 3d": 81, "N 2p": 18, "the rest": 1}, "shares_of_the_lowest_empty_state_percent": {"V 3d": 97, "N 2p": 1, "the rest": 2}}, "ground_state": {"method": "r²SCAN", "program": "our DFT code", "energy_above_hull_meV_per_atom": 26, "magnetic_order": "none"}, "notes_on_the_results": {"notes": ["The remaining notes are on the crystal's structure and ground state.", "The crystal lies 26 meV per atom above another structure of this formula, one from the Materials Project in space group P-6m2.", "In r²SCAN, a gap as narrow as this crystal's is often half the real one, or less."]}, "run_times": {"this_property": ["Our DFT code, r²SCAN single point with density of states (4 atoms, 11×11×11 k-mesh, 21×21×21 k-mesh for the density of states): 25 s on 4 vCPUs (AMD EPYC)."]}}